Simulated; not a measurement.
{"material": "amorphous Ge₂₃Sn₁₄Te₃₂Se₃₁", "family": "infrared chalcogenide glasses", "design": {"base": "Te", "second": "Se", "second_percent": 31, "third": "Sn", "third_percent": 14, "fourth": "Ge", "fourth_percent": 23}, "nominal_atomic_percent": {"Ge": 23.0, "Se": 31.0, "Sn": 14.0, "Te": 32.0}, "method": "One cell of this glass, which learned potentials quenched from the melt and DFT then relaxed. One cell's values scatter about the glass's. The melts were cooled under a load, which was chosen to bring six trial glasses near their measured densities. So fast a quench leaves more disorder than a real glass has, and the composition may really crystallise or unmix. VASP then calculated the cells in r²SCAN+rVV10 at one k-point, without spin. A cell counts as relaxed if no force is over 0.15 eV/Å. A learned potential proposes how the ions follow a strain or a field, and directions in which it slides are pinned. That can leave one cell's modulus a fifth too high. The moduli are Voigt's averages, an upper bound. Neighbours are counted within 0.4 Å of the sum of their covalent radii but not across four-membered rings, and their means are over the atoms. The mean bond length averages each kind of bond's median. The formation energy is from the elements' crystals and molecules, whose runs had their own cutoff and k-meshes, with no correction. The electrons' responses are plain r²SCAN's. The spectrum is of independent electrons on a finer mesh, with the empty bands raised by HSE06's shift. Tauc's line is fitted where α is 100,000 to 400,000 per cm. The index is at 1550 nm, from that spectrum alone. The index leaves out the defects' absorption, below the Tauc gap or under 0.25 eV in r²SCAN. A nearly gapless cell's index can be a fifth from the others'.", "check_against_measurements": {"summary": "Against measurements on chalcogenide films and glasses, this method's mean error, and its root-mean-square error in a change, were: density 3% low and 4% (32 cases, and 1 with no value); Young's modulus 14% low and 20% (32 cases); index 7% high and 11% (18 cases); dielectric constant κ 4% high and 24% (8 cases, and 2 with no value); Tauc gap 22% low and 29% (27 cases). Over amorphous materials of all sorts, they were 1% high and 2% for 50 bond lengths, and 1% high and 13% for 53 coordination numbers. Between like materials the Tauc gap did no better than predicting no change. There were too few cases to judge dielectric constant κ. No formation energy or thermal conductivity was compared.", "properties": {"density": {"bar": "met", "least_change_taken_as_resolved": "10%"}, "Young's modulus": {"bar": "missed, with an error in a change of 20%, against a bar of 13% and 44% for predicting no change", "least_change_taken_as_resolved": "22%"}, "refractive index": {"bar": "missed, with an error in a change of 11%, against a bar of 3.5% and 22% for predicting no change", "least_change_taken_as_resolved": "13%"}, "mean bond length": {"bar": "missed, with an error in a change of 2.7% among films, against a bar of 2% and 22% for predicting no change", "least_change_taken_as_resolved": "4%"}, "mean coordination number": {"bar": "missed, with an error in a change of 13% (15% among films), against a bar of 10% and 69% for predicting no change", "least_change_taken_as_resolved": "17%"}}, "failed": {"Tauc gap, between like materials": "an error in a change of 29%, against a bar of 9% and 24% for predicting no change"}}, "atoms_in_the_cell": {"Ge": 23, "Se": 31, "Sn": 14, "Te": 32}, "density_g_per_cm3": 5.258, "youngs_modulus_gpa": 22.469, "mean_coordination": 2.84, "mean_bond_length_angstrom": 2.649, "formation_energy_ev_per_atom": -0.123, "bulk_modulus_gpa": 18.261, "shear_modulus_gpa": 8.676, "failures": [], "structure_from_the_learned_potential": {"cubic_cell_side_angstrom": 14.547, "positions_angstrom": {"Ge": [[8.377, 8.66, 0.771], [1.855, 9.579, 13.213], [12.411, 2.072, 1.383], [12.878, 10.187, 11.993], [12.929, 0.017, 4.286], [11.248, 5.008, 0.334], [10.806, 1.421, 7.549], [2.732, 11.707, 14.244], [7.075, 8.821, 12.268], [6.149, 1.682, 13.156], [2.585, 9.314, 6.144], [0.382, 12.788, 13.992], [3.403, 4.246, 3.875], [10.661, 6.494, 7.14], [14.08, 14.492, 12.399], [13.591, 8.667, 5.975], [0.779, 3.645, 6.48], [11.63, 6.838, 3.632], [7.946, 10.935, 3.29], [4.183, 1.282, 7.742], [12.01, 9.462, 9.005], [12.98, 3.794, 5.228], [6.158, 9.467, 10.056]], "Se": [[8.231, 1.28, 14.25], [2.216, 10.96, 2.007], [4.656, 3.454, 13.736], [2.507, 5.173, 5.883], [11.732, 3.235, 8.681], [5.706, 14.455, 6.471], [10.398, 3.525, 1.918], [12.372, 14.407, 6.593], [11.269, 14.278, 2.559], [6.915, 2.038, 10.934], [11.463, 11.303, 10.417], [0.963, 8.465, 4.568], [1.025, 1.844, 12.441], [9.9, 5.879, 4.951], [5.617, 11.541, 3.027], [3.224, 8.158, 11.852], [0.578, 10.854, 11.506], [14.039, 2.057, 3.641], [3.782, 1.894, 3.899], [9.995, 8.656, 7.975], [5.53, 7.286, 9.213], [10.295, 4.61, 12.702], [11.808, 9.07, 4.48], [13.613, 5.573, 3.584], [4.717, 14.363, 13.465], [13.42, 10.577, 7.406], [7.741, 8.573, 3.512], [0.212, 14.419, 1.172], [14.155, 12.562, 4.353], [9.409, 8.997, 12.719], [4.798, 8.625, 5.629]], "Sn": [[5.588, 11.405, 5.911], [2.775, 1.714, 0.291], [4.653, 5.786, 0.802], [9.194, 14.496, 4.073], [6.4, 13.185, 9.792], [1.698, 11.221, 8.947], [12.712, 3.396, 11.869], [1.853, 13.43, 3.165], [9.786, 6.798, 11.088], [9.025, 0.656, 11.723], [5.076, 8.794, 2.874], [1.137, 1.279, 9.548], [14.214, 9.871, 2.08], [6.957, 12.885, 0.052]], "Te": [[9.589, 14.237, 9.013], [7.568, 10.821, 8.437], [0.694, 4.124, 9.195], [1.718, 1.109, 6.647], [2.122, 5.891, 12.494], [13.634, 14.031, 9.85], [5.86, 9.897, 14.28], [12.623, 11.425, 14.308], [9.061, 12.046, 5.395], [3.237, 4.607, 10.257], [6.929, 0.574, 2.659], [13.687, 4.295, 14.49], [5.776, 5.227, 3.543], [11.12, 7.512, 1.157], [6.753, 6.209, 12.12], [9.462, 11.352, 1.296], [6.133, 2.161, 5.016], [11.685, 0.912, 13.16], [8.265, 12.484, 11.993], [3.727, 0.481, 10.159], [5.376, 3.534, 7.61], [9.372, 2.301, 5.539], [2.015, 8.375, 8.442], [2.698, 11.906, 6.046], [13.271, 6.474, 7.4], [0.377, 7.907, 14.487], [7.13, 6.686, 7.32], [1.938, 4.502, 1.822], [9.08, 4.792, 8.339], [4.275, 11.137, 10.693], [12.947, 7.793, 10.858], [7.574, 5.809, 0.185]]}}, "structure_relaxed_by_dft": {"cubic_cell_side_angstrom": 14.605, "positions_angstrom": {"Ge": [[8.395, 8.705, 0.761], [1.845, 9.576, 13.189], [12.54, 2.02, 1.37], [12.968, 10.299, 12.115], [12.956, 0.048, 4.249], [11.434, 5.008, 0.399], [10.771, 1.325, 7.543], [2.747, 11.694, 14.237], [7.2, 8.793, 12.283], [6.095, 1.746, 13.219], [2.53, 9.331, 6.245], [0.439, 12.867, 13.958], [3.449, 4.588, 3.937], [10.776, 6.417, 7.233], [14.098, 14.538, 12.335], [13.64, 8.702, 6.049], [0.894, 3.765, 6.41], [11.666, 6.88, 3.742], [7.885, 11.062, 3.358], [4.211, 1.19, 7.686], [12.103, 9.406, 9.157], [13.103, 3.788, 5.235], [6.29, 9.408, 10.054]], "Se": [[8.187, 1.306, 14.299], [2.114, 10.978, 1.91], [4.746, 3.644, 13.704], [2.673, 5.317, 6.079], [11.724, 3.044, 8.83], [5.737, 14.502, 6.347], [10.596, 3.482, 1.968], [12.36, 14.403, 6.547], [11.276, 14.417, 2.529], [6.875, 1.982, 10.958], [11.505, 11.307, 10.526], [0.949, 8.529, 4.617], [0.962, 1.854, 12.253], [9.952, 5.867, 5.051], [5.537, 11.616, 3.283], [3.202, 8.064, 11.906], [0.582, 10.918, 11.487], [14.147, 2.051, 3.624], [3.712, 2.193, 3.807], [10.083, 8.561, 8.11], [5.698, 7.152, 9.331], [10.364, 4.634, 12.876], [11.796, 9.11, 4.628], [13.678, 5.636, 3.65], [4.476, 0.02, 13.588], [13.478, 10.571, 7.539], [7.785, 8.678, 3.548], [0.478, 14.572, 1.023], [14.125, 12.62, 4.152], [9.519, 8.994, 12.826], [4.793, 8.702, 5.851]], "Sn": [[5.458, 11.534, 6.095], [2.703, 1.891, 0.033], [4.777, 5.912, 0.805], [9.16, 0.009, 4.017], [6.521, 13.152, 9.644], [1.847, 11.317, 9.001], [12.728, 3.46, 11.924], [1.875, 13.456, 3.102], [9.912, 6.81, 11.165], [8.983, 0.643, 11.801], [5.089, 8.755, 3.118], [1.116, 1.204, 9.444], [14.17, 9.865, 2.011], [6.727, 12.708, 0.079]], "Te": [[9.635, 14.195, 9.111], [7.804, 10.732, 8.464], [0.708, 4.065, 9.134], [1.768, 1.15, 6.546], [1.958, 5.855, 12.483], [13.658, 14.015, 9.798], [5.851, 9.745, 14.3], [12.695, 11.567, 14.424], [9.055, 12.2, 5.424], [3.174, 4.533, 10.337], [6.908, 0.684, 2.57], [13.871, 4.263, 14.507], [5.898, 5.399, 3.507], [11.142, 7.488, 1.262], [6.899, 6.166, 12.153], [9.272, 11.693, 1.298], [6.069, 2.22, 4.93], [11.716, 0.917, 13.162], [8.145, 12.533, 12.044], [3.681, 0.192, 10.006], [5.447, 3.409, 7.751], [9.359, 2.311, 5.574], [2.02, 8.426, 8.573], [2.558, 11.94, 6.052], [13.379, 6.503, 7.524], [0.237, 7.971, 14.432], [7.277, 6.559, 7.42], [1.988, 5.09, 1.959], [9.271, 4.662, 8.484], [4.408, 11.119, 10.648], [13.041, 7.834, 11.161], [7.745, 5.935, 0.224]]}}, "run_times": ["melt and quench on a learned NEP in LAMMPS, and an anneal on PET-MAD-S 1.6, 6 runs (100 atoms): 1,200 to 1,234 s each on 4 vCPUs (AMD EPYC).", "r²SCAN+rVV10 relaxation in VASP, 6 runs (100 atoms): 455 to 1,556 s each on 16 vCPUs (AMD EPYC, Intel Xeon).", "r²SCAN response to a field in VASP, 4 runs (100 atoms): 1,786 to 3,167 s each on 16 vCPUs (AMD EPYC, Intel Xeon).", "r²SCAN+rVV10 force constants in VASP, 4 runs (100 atoms): 485 to 756 s each on 16 vCPUs (AMD EPYC, Intel Xeon).", "r²SCAN+rVV10 elastic constants in VASP, 6 runs (100 atoms): 854 to 1,891 s each on 16 vCPUs (AMD EPYC, Intel Xeon).", "HSE06 levels in VASP, 4 runs (100 atoms): 171 to 296 s each on 16 vCPUs (AMD EPYC, Intel Xeon).", "r²SCAN optical spectrum in VASP, 4 runs (100 atoms): 497 to 714 s each on 16 vCPUs (AMD EPYC, Intel Xeon)."]}